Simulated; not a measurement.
{"subject": "Diffusion of one Mo adatom on two layers of pseudomorphic Pd on Ru(0001)", "series": ["Adatoms on two layers of pseudomorphic Pd on Ru(0001), in which the adatom changes", "Mo adatoms on Ru(0001), with a pseudomorphic cap beneath them, in which the cap changes"], "substrate": "The cell has Pd₃₂Ru₄₈ and one adatom, in 10.79 × 10.79 Å at 60°, and is 24.0 Å high. It was cut from the hcp crystal (a = 2.697 Å in r²SCAN+rVV10, and r²SCAN+rVV10's c/a of 1.577), with close-packed rows along x, and its lowest 32 atoms are held. The added element's arrangement is a chosen model, begun on the sites that continue the metal's own stacking, and wasn't compared with others, such as mixed, clustered or misfitted ones. The clean slab was relaxed in each semilocal method, also from one random shake, which found nothing lower by over 0.02 eV. No other reconstruction was tried, whatever the real face does.", "method": {"r²SCAN+rVV10": "Plane-wave PAW in the DFT code, with a cutoff of 450 eV (the middle of a smooth one), 3 × 3 k-points centred on Γ, Gaussian smearing of 0.15 eV extrapolated to zero, and a dipole correction. Spin is collinear, with a free moment. Each site and saddle is converged to 0.03 eV/Å on DFT's own forces, and each saddle's DFT curvature along its path is negative or nearly zero, unless a doubt says otherwise. Forces had an SCF tolerance of 1e-6 eV an atom, which is looser than the default. Each energy had the default, and the program's search for lower electronic states.", "PBEsol": "Converged in the same way at its own lattice constant (-0.2%), with a cutoff of 420 eV. Its points began at r²SCAN+rVV10's, and it had no search of its own for other sites or paths.", "RPBE": "Converged in the same way at its own lattice constant (+1.4%), with a cutoff of 420 eV. Its points began at r²SCAN+rVV10's, and it had no search of its own for other sites or paths.", "search": "The learned potential PET-MAD-S v1.6.0 and then PET-OMat-S v1.0.0, corrected to this case's 20 r²SCAN+rVV10 points, proposed the structures. From 6 unlike places it found 2 sites and traced 1 path between sites, and 4 exchanges with one surface atom, of which DFT followed the lowest if it came within about 0.6 eV of the hops. Every energy here is DFT's, but which sites a saddle joins, and the stability of each point in other directions, rest on that corrected potential. An exchange that DFT didn't follow can still end far below the adatom's lowest site.", "left_out": "The energies have no zero-point or thermal part, and no spin–orbit coupling. The cell is neutral, and the surface has no defects but those named."}, "known_errors": ["No measurement on a strained, capped, alloyed or partly covered metal was compared. Against 87 measured barriers on flat faces, mostly of metals, r²SCAN+rVV10's median error is 26% (0.08 eV), more often too high than too low, which misses our mark of 20%. Between cases that share an adatom or a substrate and differ by over 0.1 eV, it has the right order in 169 of 186 pairs, with a mean error of 47% of the mean difference. The measurements have errors too, and those of different laboratories sometimes differ severalfold. On the 67 that all three have, the median errors are 25% in r²SCAN+rVV10, 26% in PBEsol and 19% in RPBE.", "Against 26 measured adsorption energies of metal atoms, nearly all on metals, r²SCAN+rVV10's median error is 26% (0.53 eV; always guessing the measured median gives 15%), and it binds too strongly in 21. That misses our mark of 10%.", "A harder search from other starts, begun on another potential, was made for 24 random cases of this sort. It changed none of 31 barriers by over 0.03 eV, and 2 more had a value in only one of the searches. Rearranged structures are only met by chance, and it met one over 0.1 eV below the usual search's lowest in 1 of those cases. In one its lowest site was 1.6 eV (20%) higher.", "In 15 random cases on flat metals, two more layers with a finer k-mesh and more vacuum changed barriers by a mean of 0.01 eV (2% of their mean size) and at most 0.03 eV, and adsorption energies by a mean of 0.04 eV (1% or less of their mean size) and at most 0.14 eV. In 1 case the larger cell gave no barrier. In one more the two cells' lowest sites were unlike structures, 2.8 eV apart.", "In 11 random cases on flat metals, a wider cell changed barriers by a mean of 0.01 eV (3% of their mean size) and at most 0.07 eV, and adsorption energies by a mean of 0.04 eV (1% of their mean size) and at most 0.11 eV. In one more the two cells' lowest sites were unlike structures, 1.1 eV apart."], "meanings": "An adsorption energy is from the clean slab and the free atom, and is negative where the atom binds. A barrier for hopping is the highest saddle on the lowest route that was found from the adatom's lowest site to a copy of it, less that site's energy. A structure counts as rearranged, and not as a site, if an atom of the slab has left its place, or if the adatom lies over 2 Å below where it would touch the slab from above (by covalent radii).", "energies_eV": {"barrier for hopping, in the easiest direction": {"r²SCAN+rVV10": 0.106, "PBEsol": 0.059, "RPBE": 0.065}, "adsorption energy": {"r²SCAN+rVV10": -3.346, "PBEsol": -4.028, "RPBE": -2.853}}, "agreement_between_methods": ["The barrier for hopping spans 0.047 eV among these 3 methods, or 61% of their mean size.", "The adsorption energy spans 1.175 eV among these 3 methods, or 34% of their mean size.", "They agree on the sign of each energy that more than one of them gives."], "rates_per_second": {"about": "At 25, 100, 250 and 400 °C, for crossing one copy of that saddle from the site that its barrier counts from, by transition-state theory with no tunnelling or recrossing. Every method takes r²SCAN+rVV10's prefactors, which treat the adatom alone, on a held slab, as a quantum harmonic oscillator. The prefactors haven't been checked against measurements, and an error of 0.1 eV in a barrier changes a rate 49-fold at 25 °C and 5.6-fold at 400 °C.", "hopping, in the easiest direction": {"prefactor": "2.3e12, 2.3e12, 2.3e12, 2.3e12 (from vibrations of 2.8, 2.8 and 4.7 THz at the site, and 3.6 and 4.5 THz across the saddle)", "note": "The barrier is under 3 kT from 25 °C in PBEsol and RPBE, and from 250 °C in r²SCAN+rVV10. The motion is then no longer by separate hops, and the rate is only a scale.", "r²SCAN+rVV10": "3.7e10, 8.4e10, 2.1e11, 3.6e11", "PBEsol": "2.3e11, 3.6e11, 6.1e11, 8.1e11", "RPBE": "1.8e11, 3.0e11, 5.3e11, 7.3e11", "fastest_over_slowest": "6.2, 4.3, 2.8, 2.2"}}, "routes_in_r²SCAN+rVV10": {"barrier for hopping, in the easiest direction": "Routes of this height span the whole plane. On the corrected potential one of them has 2 moves, of 1.6 and 1.6 Å, and advances by (-2.7, 0.0) Å."}, "sites_and_saddles_in_r²SCAN+rVV10": {"lowest site": {"place": "an hcp hollow (above an atom of the second layer)", "nearest_neighbours_A": "3 Pd at 2.48", "height_over_the_clean_slab's_outermost_atom_A": 1.89, "most_displaced_atom_of_the_slab": "Pd, by 0.05 Å", "adatom's_Bader_charge_e": 0.77, "adatom's_Hirshfeld_moment_muB": 3.07, "cell's_moment_muB": 2.96, "change_in_the_work_function_eV": -0.91, "atoms_around_the_adatom_A": "Mo 0.00 0.00 0.00; Pd 1.39 0.80 -1.89; Pd -1.39 0.80 -1.88; Pd 0.00 -1.61 -1.88; Pd 0.00 3.12 -1.84; Pd 2.70 -1.56 -1.84; Pd -2.70 -1.56 -1.84"}, "saddle of the hop": {"energy_over_the_lowest_site_eV": 0.106, "place": "a bridge", "nearest_neighbours_A": "2 Pd at 2.43, 1 Pd at 2.84, 1 Pd at 2.90", "height_over_the_clean_slab's_outermost_atom_A": 1.88, "most_displaced_atom_of_the_slab": "Pd, by 0.15 Å", "adatom's_Bader_charge_e": 0.75, "adatom's_Hirshfeld_moment_muB": 3.22, "cell's_moment_muB": 2.64, "change_in_the_work_function_eV": -0.86, "adatom's_rough_share_of_the_motion_along_the_path": 0.94, "atoms_around_the_adatom_A": "Mo 0.00 0.00 0.00; Pd 0.69 1.27 -1.95; Pd -0.76 -1.23 -1.95; Pd 1.95 -1.12 -1.74; Pd -2.01 1.16 -1.74; Pd 0.65 -3.51 -1.85; Pd 3.36 1.19 -1.85; Pd -3.42 -1.16 -1.85; Pd -0.71 3.54 -1.85"}, "other site 1": {"energy_over_the_lowest_site_eV": 0.018, "place": "an fcc hollow (above no atom of the second layer)", "nearest_neighbours_A": "3 Pd at 2.49", "height_over_the_clean_slab's_outermost_atom_A": 1.91, "most_displaced_atom_of_the_slab": "Pd, by 0.05 Å", "adatom's_Bader_charge_e": 0.76, "adatom's_Hirshfeld_moment_muB": 3.16, "cell's_moment_muB": 2.64, "change_in_the_work_function_eV": -0.93, "atoms_around_the_adatom_A": "Mo 0.00 0.00 0.00; Pd -1.39 -0.80 -1.90; Pd 0.00 1.60 -1.90; Pd 1.39 -0.80 -1.90; Pd -2.70 1.56 -1.87; Pd 0.00 -3.12 -1.87; Pd 2.70 1.56 -1.87"}}, "clean_surface": {"work_function_eV": {"r²SCAN+rVV10": 5.35, "PBEsol": 5.39, "RPBE": 5.09}, "top_layer's_d_band_centre_from_the_Fermi_level_eV": {"r²SCAN+rVV10": {"Pd": -1.93}}}, "free_atom": {"moment_muB": {"r²SCAN+rVV10": 6.0, "PBEsol": 6.0, "RPBE": 6.0}}, "notes_on_the_results": {"doubts": ["The methods give the adatom unlike spins at its lowest site, with 3.1 μB in r²SCAN+rVV10, 1.6 μB in PBEsol and 2.7 μB in RPBE."]}, "run_times": ["r²SCAN+rVV10 relaxation of a bulk metal in the DFT code (2 atoms): 12 s on 8 vCPUs (AMD EPYC).", "r²SCAN+rVV10 relaxation of a clean slab (80 atoms): 532 s on 16 vCPUs (AMD EPYC).", "search for sites and paths on the learned potential PET-MAD-S v1.6.0 (81 atoms): 311 s on 8 vCPUs (AMD EPYC).", "r²SCAN+rVV10 single points that steer the search in the DFT code, 7 runs (81 atoms): 210 to 718 s each on 16 vCPUs (AMD EPYC, AMD EPYC 9755, Intel Xeon).", "search for sites and paths on the learned potential PET-OMat-S v1.0.0, corrected to the DFT points so far, 3 runs (81 atoms): 84 to 292 s each on 8 vCPUs (AMD EPYC).", "r²SCAN+rVV10 points that settle a minimum, and its search for lower states, in the DFT code, 2 runs (81 atoms): 723 to 921 s each on 16 vCPUs (AMD EPYC 9755, Intel Xeon).", "r²SCAN+rVV10 points that settle a saddle, and its search for lower states, in the DFT code (81 atoms): 846 s on 16 vCPUs (Intel Xeon).", "r²SCAN+rVV10 single point of a clean slab, with the search for lower states, in the DFT code (80 atoms): 730 s on 16 vCPUs (AMD EPYC).", "r²SCAN+rVV10 states of a free atom in the DFT code (1 atoms): 25 s on 8 vCPUs (AMD EPYC).", "r²SCAN+rVV10 single points for the adatom's vibrations in the DFT code, 2 runs (81 atoms): 773 to 801 s each on 16 vCPUs (AMD EPYC).", "PBEsol relaxation of a bulk metal in the DFT code (2 atoms): 8 s on 8 vCPUs (AMD EPYC).", "PBEsol relaxation of a clean slab, 2 runs (80 atoms): 20 to 292 s each on 16 vCPUs (AMD EPYC).", "PBEsol single point of a clean slab, with the search for lower states, in the DFT code (80 atoms): 504 s on 16 vCPUs (AMD EPYC).", "PBEsol states of a free atom in the DFT code (1 atoms): 10 s on 8 vCPUs (AMD EPYC).", "PBEsol points that settle a minimum, and its search for lower states, in the DFT code, 2 runs (81 atoms): 820 to 1,713 s each on 16 vCPUs (Intel Xeon).", "PBEsol points that settle a saddle, and its search for lower states, in the DFT code (81 atoms): 523 s on 16 vCPUs (AMD EPYC 9R45).", "RPBE relaxation of a bulk metal in the DFT code (2 atoms): 8 s on 8 vCPUs (AMD EPYC).", "RPBE relaxation of a clean slab, 2 runs (80 atoms): 31 to 265 s each on 16 vCPUs (AMD EPYC).", "RPBE single point of a clean slab, with the search for lower states, in the DFT code (80 atoms): 757 s on 16 vCPUs (Intel Xeon).", "RPBE states of a free atom in the DFT code (1 atoms): 9 s on 8 vCPUs (AMD EPYC).", "RPBE points that settle a minimum, and its search for lower states, in the DFT code, 2 runs (81 atoms): 430 to 501 s each on 16 vCPUs (AMD EPYC, Intel Xeon).", "RPBE points that settle a saddle, and its search for lower states, in the DFT code (81 atoms): 1,528 s on 16 vCPUs (Intel Xeon)."]}